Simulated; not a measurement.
{"series": "Permittivity and gap: rutile TiO₂ with 2 M for Ti and 1 O vacancy in 8 formula units, in the lowest arrangement found, as a (110) film clamped to the lattice of SnO₂", "what_changes": "M", "about": "These values are gathered from the members' own records, and the series may have further members that aren't given here. A pair of members is compared in the methods that have both. The methods disagree on it if two put it in opposite orders, each by more than any stated margin, and it's otherwise too close to tell if one is within that margin. Signs are counted likewise. A percentage is null where the mean size is within the margin. Agreement between methods doesn't show that they're right.", "quantities": [{"quantity": "1000 over the static permittivity normal to the film", "methods_and_checks": ["DFT in VASP at 0 K, in small ordered cells, from structures that the learned potential PET-MAD proposed. Each functional has its own relaxations. A ferroelectric cell's permittivity is that of one frozen domain. So a dopant or strain that makes it more polar can lower it here, and yet raise it at room temperature, by bringing the Curie point nearer. No such permittivity has a check against measurements. Of the checks against measurements that bear on such cells, r²SCAN+rVV10 passed 1 and missed 4, as the members' records say. It missed the check of changes with doping and alloying. A doped cell is one arrangement in one shape of cell, either of which can decide the sign of a change. Undoped rutile TiO₂ is much too soft here. Its permittivity in r²SCAN+rVV10 is about 270 along a and 440 along c, against a measured 90 and 167 at room temperature, and 115 and 251 at 4 K (Samara and Peercy). So it probably turns polar too readily with strain or dopants. In PBEsol even the stress-free crystal distorts, by its vibration at (½, ½, ¼), which the real one doesn't."], "members": [{"member": "Al", "note": "As the cell repeats, its added Al atoms form endless sheets of sites under 4.7 Å apart. By formal charges, its ions' shifts give a polarisation in µC/cm² of 11.2 in r²SCAN+rVV10, 12 in PBEsol and 12 in the LDA. Since the film keeps the shear of its dopants' order, lengths in its plane differ by up to 1.5% in r²SCAN+rVV10 from those of an unsheared film on that electrode, whose permittivity could differ by tens of percent. Its own record lists a doubt.", "r²SCAN+rVV10": 18.1, "PBEsol": 17.4, "LDA": 22.1}, {"member": "Ga", "note": "As the cell repeats, its added Ga atoms form endless rows of sites under 4.7 Å apart. By formal charges, its ions' shifts give a polarisation in µC/cm² of 25.7 in r²SCAN+rVV10, 27.8 in PBEsol and 27.2 in the LDA. Since the film keeps the shear of its dopants' order, lengths in its plane differ by up to 1.6% in r²SCAN+rVV10 from those of an unsheared film on that electrode, whose permittivity could differ by tens of percent. Its own record lists a doubt.", "r²SCAN+rVV10": 29.7, "PBEsol": 28.6, "LDA": 30.9}, {"member": "La", "note": "By formal charges, its ions' shifts give a polarisation in µC/cm² of 8.9 in r²SCAN+rVV10, 3.6 in PBEsol and 11.6 in the LDA. The rutile cell is at the edge of what counts as that phase, since in PBEsol its bonds or its shape have changed by more than the search itself allowed. Since the film keeps the shear of its dopants' order, lengths in its plane differ by up to 10.1% in r²SCAN+rVV10 from those of an unsheared film on that electrode, whose permittivity could differ by tens of percent. The rutile cell ends in another form in PBEsol than in r²SCAN+rVV10 and the LDA, so their values are for different structures, in which some distances differ by about 0.6 Å or more, even at one volume. Its own record lists a doubt.", "r²SCAN+rVV10": 62.8, "PBEsol": 65.8, "LDA": 62.9}, {"member": "Sc", "note": "As the cell repeats, its added Sc atoms form endless sheets of sites under 4.7 Å apart. By formal charges, its ions' shifts give a polarisation in µC/cm² of 3 in r²SCAN+rVV10, 2.1 in PBEsol and 0.9 in the LDA. Since the film keeps the shear of its dopants' order, lengths in its plane differ by up to 3.1% in r²SCAN+rVV10 from those of an unsheared film on that electrode, whose permittivity could differ by tens of percent. Its own record lists a doubt.", "r²SCAN+rVV10": 34.8, "PBEsol": 33.4, "LDA": 36.1}, {"member": "Y", "note": "As the cell repeats, its added Y atoms form endless sheets of sites under 4.7 Å apart. By formal charges, its ions' shifts give a polarisation in µC/cm² of 11.4 in r²SCAN+rVV10, 11.6 in PBEsol and 10.2 in the LDA. Since the film keeps the shear of its dopants' order, lengths in its plane differ by up to 5.3% in r²SCAN+rVV10 from those of an unsheared film on that electrode, whose permittivity could differ by tens of percent. Its own record lists a doubt.", "r²SCAN+rVV10": 72.6, "PBEsol": 70.0, "LDA": 69.3}], "agreement": {"margin": 0.6, "all methods": {"on_each_member's_sign": {"agree": 5, "disagree": 0}, "on_each_pair's_order": {"agree": 10, "disagree": 0}}, "PBEsol against r²SCAN+rVV10": {"on_each_member's_sign": {"agree": 5, "disagree": 0}, "on_each_pair's_order": {"agree": 10, "disagree": 0}, "mean_difference": -0.56, "mean_absolute_difference_as_percent_of_the_mean_size": 4.0, "mean_absolute_difference_in_changes_between_members_as_percent_of_their_mean_size": 8.4}, "LDA against r²SCAN+rVV10": {"on_each_member's_sign": {"agree": 5, "disagree": 0}, "on_each_pair's_order": {"agree": 10, "disagree": 0}, "mean_difference": 0.66, "mean_absolute_difference_as_percent_of_the_mean_size": 4.5, "mean_absolute_difference_in_changes_between_members_as_percent_of_their_mean_size": 11.1}}}, {"quantity": "1000 over the mean static permittivity", "methods_and_checks": ["DFT in VASP at 0 K, in small ordered cells, from structures that the learned potential PET-MAD proposed. Each functional has its own relaxations. A ferroelectric cell's permittivity is that of one frozen domain. So a dopant or strain that makes it more polar can lower it here, and yet raise it at room temperature, by bringing the Curie point nearer. No such permittivity has a check against measurements. Of the checks against measurements that bear on such cells, r²SCAN+rVV10 passed 1 and missed 4, as the members' records say. It missed the check of changes with doping and alloying. A doped cell is one arrangement in one shape of cell, either of which can decide the sign of a change. Undoped rutile TiO₂ is much too soft here. Its permittivity in r²SCAN+rVV10 is about 270 along a and 440 along c, against a measured 90 and 167 at room temperature, and 115 and 251 at 4 K (Samara and Peercy). So it probably turns polar too readily with strain or dopants. In PBEsol even the stress-free crystal distorts, by its vibration at (½, ½, ¼), which the real one doesn't."], "members": [{"member": "Al", "note": "As the cell repeats, its added Al atoms form endless sheets of sites under 4.7 Å apart. By formal charges, its ions' shifts give a polarisation in µC/cm² of 11.2 in r²SCAN+rVV10, 12 in PBEsol and 12 in the LDA. Since the film keeps the shear of its dopants' order, lengths in its plane differ by up to 1.5% in r²SCAN+rVV10 from those of an unsheared film on that electrode, whose permittivity could differ by tens of percent. Its own record lists a doubt.", "r²SCAN+rVV10": 21.6, "PBEsol": 22.0, "LDA": 23.7}, {"member": "Ga", "note": "As the cell repeats, its added Ga atoms form endless rows of sites under 4.7 Å apart. By formal charges, its ions' shifts give a polarisation in µC/cm² of 25.7 in r²SCAN+rVV10, 27.8 in PBEsol and 27.2 in the LDA. Since the film keeps the shear of its dopants' order, lengths in its plane differ by up to 1.6% in r²SCAN+rVV10 from those of an unsheared film on that electrode, whose permittivity could differ by tens of percent. Its own record lists a doubt.", "r²SCAN+rVV10": 26.3, "PBEsol": 26.2, "LDA": 22.8}, {"member": "La", "note": "By formal charges, its ions' shifts give a polarisation in µC/cm² of 8.9 in r²SCAN+rVV10, 3.6 in PBEsol and 11.6 in the LDA. The rutile cell is at the edge of what counts as that phase, since in PBEsol its bonds or its shape have changed by more than the search itself allowed. Since the film keeps the shear of its dopants' order, lengths in its plane differ by up to 10.1% in r²SCAN+rVV10 from those of an unsheared film on that electrode, whose permittivity could differ by tens of percent. The rutile cell ends in another form in PBEsol than in r²SCAN+rVV10 and the LDA, so their values are for different structures, in which some distances differ by about 0.6 Å or more, even at one volume. Its own record lists a doubt.", "r²SCAN+rVV10": 39.7, "PBEsol": 50.2, "LDA": 37.0}, {"member": "Sc", "note": "As the cell repeats, its added Sc atoms form endless sheets of sites under 4.7 Å apart. By formal charges, its ions' shifts give a polarisation in µC/cm² of 3 in r²SCAN+rVV10, 2.1 in PBEsol and 0.9 in the LDA. Since the film keeps the shear of its dopants' order, lengths in its plane differ by up to 3.1% in r²SCAN+rVV10 from those of an unsheared film on that electrode, whose permittivity could differ by tens of percent. Its own record lists a doubt.", "r²SCAN+rVV10": 16.8, "PBEsol": 17.2, "LDA": 16.7}, {"member": "Y", "note": "As the cell repeats, its added Y atoms form endless sheets of sites under 4.7 Å apart. By formal charges, its ions' shifts give a polarisation in µC/cm² of 11.4 in r²SCAN+rVV10, 11.6 in PBEsol and 10.2 in the LDA. Since the film keeps the shear of its dopants' order, lengths in its plane differ by up to 5.3% in r²SCAN+rVV10 from those of an unsheared film on that electrode, whose permittivity could differ by tens of percent. Its own record lists a doubt.", "r²SCAN+rVV10": 23.0, "PBEsol": 19.0, "LDA": 21.6}], "agreement": {"margin": 0.5, "all methods": {"on_each_member's_sign": {"agree": 5, "disagree": 0}, "on_each_pair's_order": {"agree": 8, "disagree": 2}}, "PBEsol against r²SCAN+rVV10": {"on_each_member's_sign": {"agree": 5, "disagree": 0}, "on_each_pair's_order": {"agree": 9, "disagree": 1}, "mean_difference": 1.44, "mean_absolute_difference_as_percent_of_the_mean_size": 12.1, "mean_absolute_difference_in_changes_between_members_as_percent_of_their_mean_size": 58.4}, "LDA against r²SCAN+rVV10": {"on_each_member's_sign": {"agree": 5, "disagree": 0}, "on_each_pair's_order": {"agree": 8, "disagree": 2}, "mean_difference": -1.12, "mean_absolute_difference_as_percent_of_the_mean_size": 7.7, "mean_absolute_difference_in_changes_between_members_as_percent_of_their_mean_size": 27.3}}}, {"quantity": "the permittivity between fields of ±1 MV/cm normal to the film", "methods_and_checks": ["DFT in VASP at 0 K, in small ordered cells, from structures that the learned potential PET-MAD proposed. Each functional has its own relaxations. Of the checks against measurements that bear on such cells, r²SCAN+rVV10 passed none and missed 1, as the members' records say. A doped cell is one arrangement in one shape of cell, either of which can decide the sign of a change."], "members": [{"member": "Al", "note": "As the cell repeats, its added Al atoms form endless sheets of sites under 4.7 Å apart. Since the film keeps the shear of its dopants' order, lengths in its plane differ by up to 1.5% in r²SCAN+rVV10 from those of an unsheared film on that electrode, whose permittivity could differ by tens of percent. Its own record lists a doubt.", "r²SCAN+rVV10": 52.3, "PBEsol": 54.2, "LDA": 44.6}, {"member": "Ga", "note": "As the cell repeats, its added Ga atoms form endless rows of sites under 4.7 Å apart. Since the film keeps the shear of its dopants' order, lengths in its plane differ by up to 1.6% in r²SCAN+rVV10 from those of an unsheared film on that electrode, whose permittivity could differ by tens of percent. Its own record lists a doubt.", "r²SCAN+rVV10": 33.5, "PBEsol": 34.7, "LDA": 32.3}, {"member": "La", "note": "The rutile cell is at the edge of what counts as that phase, since in PBEsol its bonds or its shape have changed by more than the search itself allowed. Since the film keeps the shear of its dopants' order, lengths in its plane differ by up to 10.1% in r²SCAN+rVV10 from those of an unsheared film on that electrode, whose permittivity could differ by tens of percent. The rutile cell ends in another form in PBEsol than in r²SCAN+rVV10 and the LDA, so their values are for different structures, in which some distances differ by about 0.6 Å or more, even at one volume. Its own record lists a doubt.", "r²SCAN+rVV10": 16.0, "PBEsol": 15.2, "LDA": 16.1}, {"member": "Sc", "note": "As the cell repeats, its added Sc atoms form endless sheets of sites under 4.7 Å apart. Since the film keeps the shear of its dopants' order, lengths in its plane differ by up to 3.1% in r²SCAN+rVV10 from those of an unsheared film on that electrode, whose permittivity could differ by tens of percent. Its own record lists a doubt.", "r²SCAN+rVV10": 29.1, "PBEsol": 29.9, "LDA": 27.8}, {"member": "Y", "note": "As the cell repeats, its added Y atoms form endless sheets of sites under 4.7 Å apart. Since the film keeps the shear of its dopants' order, lengths in its plane differ by up to 5.3% in r²SCAN+rVV10 from those of an unsheared film on that electrode, whose permittivity could differ by tens of percent. Its own record lists a doubt.", "r²SCAN+rVV10": 13.8, "PBEsol": 14.3, "LDA": 14.4}], "agreement": {"margin": 1.3, "all methods": {"on_each_member's_sign": {"agree": 5, "disagree": 0}, "on_each_pair's_order": {"agree": 9, "disagree": 0, "too_close_to_tell": 1}}, "PBEsol against r²SCAN+rVV10": {"on_each_member's_sign": {"agree": 5, "disagree": 0}, "on_each_pair's_order": {"agree": 9, "disagree": 0, "too_close_to_tell": 1}, "mean_difference": 0.72, "mean_absolute_difference_as_percent_of_the_mean_size": 3.6, "mean_absolute_difference_in_changes_between_members_as_percent_of_their_mean_size": 6.5}, "LDA against r²SCAN+rVV10": {"on_each_member's_sign": {"agree": 5, "disagree": 0}, "on_each_pair's_order": {"agree": 10, "disagree": 0}, "mean_difference": -1.9, "mean_absolute_difference_as_percent_of_the_mean_size": 7.5, "mean_absolute_difference_in_changes_between_members_as_percent_of_their_mean_size": 19.0}}}, {"quantity": "the gap, in eV", "methods_and_checks": ["DFT in VASP at 0 K, in small ordered cells, from structures that the learned potential PET-MAD proposed. Each functional has its own relaxations, but for the hybrids and any G₀W₀, which are on the r²SCAN+rVV10 structures. Of the checks against measurements that bear on such cells, HSE06 passed 1 and missed none, as the members' records say. A doped cell is one arrangement in one shape of cell, either of which can decide the sign of a change."], "members": [{"member": "Al", "note": "As the cell repeats, its added Al atoms form endless sheets of sites under 4.7 Å apart. Since the film keeps the shear of its dopants' order, lengths in its plane differ by up to 1.5% in r²SCAN+rVV10 from those of an unsheared film on that electrode, whose permittivity could differ by tens of percent. Its own record lists a doubt.", "r²SCAN+rVV10": 2.71, "PBEsol": 2.34, "LDA": 2.31, "HSE06": 3.94, "dielectric-dependent hybrid": 4.05}, {"member": "Ga", "note": "As the cell repeats, its added Ga atoms form endless rows of sites under 4.7 Å apart. Since the film keeps the shear of its dopants' order, lengths in its plane differ by up to 1.6% in r²SCAN+rVV10 from those of an unsheared film on that electrode, whose permittivity could differ by tens of percent. Its own record lists a doubt.", "r²SCAN+rVV10": 2.65, "PBEsol": 2.27, "LDA": 2.26, "HSE06": 3.93, "dielectric-dependent hybrid": 3.86}, {"member": "La", "note": "The rutile cell is at the edge of what counts as that phase, since in PBEsol its bonds or its shape have changed by more than the search itself allowed. Since the film keeps the shear of its dopants' order, lengths in its plane differ by up to 10.1% in r²SCAN+rVV10 from those of an unsheared film on that electrode, whose permittivity could differ by tens of percent. The rutile cell ends in another form in PBEsol than in r²SCAN+rVV10 and the LDA, so their values are for different structures, in which some distances differ by about 0.6 Å or more, even at one volume. Its own record lists a doubt.", "r²SCAN+rVV10": 3.23, "PBEsol": 2.78, "LDA": 2.77, "HSE06": 4.48, "dielectric-dependent hybrid": 4.71}, {"member": "Sc", "note": "As the cell repeats, its added Sc atoms form endless sheets of sites under 4.7 Å apart. Since the film keeps the shear of its dopants' order, lengths in its plane differ by up to 3.1% in r²SCAN+rVV10 from those of an unsheared film on that electrode, whose permittivity could differ by tens of percent. Its own record lists a doubt.", "r²SCAN+rVV10": 2.52, "PBEsol": 2.18, "LDA": 2.15, "HSE06": 3.76, "dielectric-dependent hybrid": 3.71}, {"member": "Y", "note": "As the cell repeats, its added Y atoms form endless sheets of sites under 4.7 Å apart. Since the film keeps the shear of its dopants' order, lengths in its plane differ by up to 5.3% in r²SCAN+rVV10 from those of an unsheared film on that electrode, whose permittivity could differ by tens of percent. Its own record lists a doubt.", "r²SCAN+rVV10": 2.89, "PBEsol": 2.47, "LDA": 2.42, "HSE06": 4.1, "dielectric-dependent hybrid": 4.17}], "agreement": {"margin": 0.02, "all methods": {"on_each_member's_sign": {"agree": 5, "disagree": 0}, "on_each_pair's_order": {"agree": 9, "disagree": 0, "too_close_to_tell": 1}}, "PBEsol against r²SCAN+rVV10": {"on_each_member's_sign": {"agree": 5, "disagree": 0}, "on_each_pair's_order": {"agree": 10, "disagree": 0}, "mean_difference": -0.392, "mean_absolute_difference_as_percent_of_the_mean_size": 14.0, "mean_absolute_difference_in_changes_between_members_as_percent_of_their_mean_size": 16.3}, "LDA against r²SCAN+rVV10": {"on_each_member's_sign": {"agree": 5, "disagree": 0}, "on_each_pair's_order": {"agree": 10, "disagree": 0}, "mean_difference": -0.418, "mean_absolute_difference_as_percent_of_the_mean_size": 14.9, "mean_absolute_difference_in_changes_between_members_as_percent_of_their_mean_size": 16.3}, "HSE06 against r²SCAN+rVV10": {"on_each_member's_sign": {"agree": 5, "disagree": 0}, "on_each_pair's_order": {"agree": 9, "disagree": 0, "too_close_to_tell": 1}, "mean_difference": 1.24, "mean_absolute_difference_as_percent_of_the_mean_size": 44.4, "mean_absolute_difference_in_changes_between_members_as_percent_of_their_mean_size": 9.6}, "dielectric-dependent hybrid against r²SCAN+rVV10": {"on_each_member's_sign": {"agree": 5, "disagree": 0}, "on_each_pair's_order": {"agree": 10, "disagree": 0}, "mean_difference": 1.3, "mean_absolute_difference_as_percent_of_the_mean_size": 46.4, "mean_absolute_difference_in_changes_between_members_as_percent_of_their_mean_size": 42.8}}}]}